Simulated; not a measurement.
{"formula": "AlF3", "space_group": "Pm-3m", "property": "point defect", "of": {"defect": "Al vacancy"}, "method": {"name": "r²SCAN supercell at one k-point, searched from several starting structures in PBEsol, corrected for its size, and set against HSE06's band edges", "program": "VASP 6.6.1, with our DFT code for the band edges and the permittivity, and pydefect 0.10.1 for the correction", "known_error": "This sort of defect wasn't checked systematically, but donors' levels deeper than 0.1 eV were 0.4 eV from measured ones on average, and anion vacancies' 0.6 eV; formation energies were 0.5 eV off for Schottky and Frenkel pairs, nearly all in halides, and a like calculation of neutral oxygen vacancies was 0.8 eV off."}, "notes": ["Each charge's spin was chosen at a k-point that splits degenerate levels, and in PBEsol unless another came close there, so a higher one may be the true one.", "The remaining notes are on the crystal's structure and ground state.", "A real form can lie above another if it is made at high pressure or temperature. DFT can also misrank two forms, as r²SCAN puts rutile above anatase, and hcp Co above bcc.", "The gap of a halide in r²SCAN is typically 25 to 35% too narrow, by our tests."], "caution": "Some of these results are doubtful; see the notes after them.", "values": {"stable_charges": null, "transition_levels": null, "formation_energy_with_fermi_level_at_valence_band_top_eV": null, "formation_energy_with_fermi_level_in_mid_gap_eV": null}, "structure": {"cell": {"a": 3.596}, "sites": [["Al", "1a", 0, 0, 0], ["F", "3d", 0.5, 0, 0]], "relaxed_in": "r²SCAN", "starting_structure": "a calculated one from the Materials Project"}, "ground_state": {"method": "r²SCAN", "program": "our DFT code", "energy_above_hull_meV_per_atom": 10, "magnetic_order": "none"}, "notes_on_the_results": {"notes": ["Charges from +1 to −3 were calculated, in a supercell of 64 atoms whose images lie 10.2 Å apart. There, at one mean-value k-point, away from Γ, VASP relaxed 27 defect structures with PBEsol, and then, with r²SCAN, the best at each charge that the defect held. A relaxation stops, often at its first step in the second functional, once it is predicted to gain under 4 meV more in the first or 8 meV in the second, and that gain is counted. One that runs out of steps may have up to 50 meV left. The size correction (after Kumagai and Oba) uses a static permittivity of 4.6.", "The band edges are HSE06's, by our DFT code, 10.1 eV apart. Aligned by the mean electrostatic potential, HSE06's valence-band top lies 1.17 eV below r²SCAN's, and its conduction-band bottom 0.29 eV above r²SCAN's, whose gap is 8.66 eV with the supercell's settings. Unless it is said below, a deep level stays put while those edges move, so its depth changes by that edge's shift.", "The defect's levels aren't settled, since the perfect crystal itself gains by the distortion that the defect sets off.", "What follows is what came out all the same, and none of it is settled. Started from the distortion around one of the defect's states, the perfect supercell falls by 0.14 eV in PBEsol, and each state's energy may hold a gain of that kind. As the Fermi level rises through the gap, the defect's charge goes from +1 to 0, then −1, then −2, then −3. (+1/0) lies 0.87 eV above the valence-band top and 9.25 eV below the conduction-band bottom. (0/−1) lies 2.66 eV above the valence-band top and 7.46 eV below the conduction-band bottom. (−1/−2) lies 4.01 eV above the valence-band top and 6.10 eV below the conduction-band bottom. (−2/−3) lies 6.30 eV above the valence-band top and 3.81 eV below the conduction-band bottom.", "At a charge of −3, its 6 nearest F (at first 1.80 Å away) move about 0.1 Å outwards. At a charge of −2, with one unpaired electron and 93% of the atoms' spin on six F, its 6 nearest F (at first 1.80 Å away) move about 0.15 Å outwards. At a charge of −1, with two unpaired electrons and 92% of the atoms' spin on six F, its 6 nearest F (at first 1.80 Å away) move about 0.05 Å outwards. At a charge of 0, with one unpaired electron and 92% of the atoms' spin on six F, its 6 nearest F (at first 1.80 Å away) move by under 0.05 Å on average. At a charge of +1, with four unpaired electrons and 79% of the atoms' spin on six F, its 6 nearest F (at first 1.80 Å away) move by under 0.05 Å on average.", "Formation energy, not settled: 3.94 eV with the Fermi level in mid-gap (6.52 eV at the valence-band top and −9.98 eV at the conduction-band bottom), under the conditions of growth that favour the defect most, with a chemical potential, counted from the element at 0 K, of −12.17 eV for Al, in equilibrium with F₂ gas at 1000 K and 1 bar. Under the conditions that favour it least, it costs 12.17 eV more. Where the energy is below zero, the defect would form until it had moved the Fermi level.", "At a charge of −1 the defect can capture an electron from the conduction-band bottom, which frees 6.10 eV. Its luminescence isn't settled, since its levels aren't, so these numbers are only for information. The atoms then move, by 4.4 amu^½ Å in mass-weighted distance, and give 1.03 eV to phonons, so the emission peaks at 5.07 eV. Of that relaxation, 0.57 eV is the correction for the cell's size, mostly for the ions' polarisation beyond it. The motion and its forces are only those within the cell. By the forces that set off that motion, the phonons' mean energy is 71 meV, and so the Huang–Rhys factor is 15. That makes the band 0.64 eV wide at half its height in the cold, and 0.68 eV at 300 K. The two states' parabolas cross 6.2 eV up, which is the classical barrier to capture without light. Any error in HSE06's gap passes into these energies.", "At a charge of −1 or above, the vacancy's holes can bond the anions around it in many ways. So further starting structures brought those anions together, or moved one towards the empty site. The most promising new structures, if any, were also relaxed in r²SCAN, and count where it finds them clearly lower. A still lower one isn't ruled out. Not every starting structure settled in the search for a distortion that traps a hole at a charge of −3, so a lower state at a charge of −2 may have been missed. (+1/0) lies inside r²SCAN's own valence band, and is in the gap only if it really stays put while that edge moves to HSE06's.", "These further numbers aren't settled. At a charge of −2 the search for a trapped hole found one that is bound by 7.50 eV, but without the hole that structure relaxes in PBEsol to 0.82 eV below the counted one at −3. The distortion that traps the hole costs 1.23 eV, so that its light would peak at 1.38 eV.", "The remaining notes are on the crystal's structure and ground state.", "The crystal lies 10 meV per atom above another structure of this formula, a measured one (COD 1000467) in space group R-3c."]}, "run_times": {"this_property": ["Our DFT code, r²SCAN single point (4 atoms, 256 k-points): 4 s on 4 vCPUs (AMD EPYC).", "Our DFT code, HSE06 single point with band energies (4 atoms, 108 k-points, bands at 1 k-point): 4 s on 16 vCPUs (AMD EPYC).", "Our DFT code, r²SCAN single point with band energies (4 atoms, 500 k-points, bands at 4 k-points): 4 s on 4 vCPUs (AMD EPYC).", "Our DFT code, r²SCAN DFPT Γ-point phonons, permittivity and Born charges with their ground state (4 atoms, 256 k-points, further k-points of its own for the field's response): 9 s on 4 vCPUs (AMD EPYC).", "pydefect, finite-size charge corrections, 37 runs: 2 to 3 s each on 4 vCPUs, summing to 88 s.", "Its runs, timed or not, include those on the perfect crystal, and any on an element, but not those behind its hull of competing phases."]}}